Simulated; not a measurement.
{"formula": "BaBiO2(NO3)", "space_group": "Cm", "property": "second-order optical susceptibility", "method": {"name": "r²SCAN perturbation theory to third order, for the electrons at low frequency with the ions held", "program": "The DFT code, with our own scripts for the figures over directions", "known_error": "In our tests on 17 crystals with gaps over 1.5 eV in r²SCAN, a main entry was typically 15% from the one measured with infrared light and at worst 3 times it, in NaNO₂, and small entries were far rougher."}, "notes": ["The response has local fields but no excitons, and keeps r²SCAN's own gap, which is about 2.5 eV on its k-mesh, though a mesh can miss the band edges.", "d is half of χ⁽²⁾, in Voigt's notation with x, y and z along a, b and c. Symmetry, and Kleinman's at low frequency, gives the entries that aren't listed, and all change sign in the inverted crystal.", "A powder's d is Kurtz and Perry's root mean square over orientations, which ignores phase matching. The largest d is a size, without its sign.", "Where a cation has a lone pair, as Pb, Bi and Sn can, r²SCAN can greatly overstate the polar distortion, as it did in PbTiO₃ and Sn₂P₂S₆.", "The tests that give the known error had no compound of Bi.", "The values leave out spin–orbit coupling."], "caution": "Some of these results are doubtful; see the notes after them.", "values": {"powder_d_pm_per_V": 2.88, "largest_d_with_pump_and_harmonic_polarised_alike_pm_per_V": 4.5, "light_polarised_for_that_d": "at θ = 68° from z and φ = 122° from x", "d_pm_per_V": {"d32": -2.81, "d11": 2.76, "d12": 2.43, "d13": -0.65, "d33": -0.65, "d31": -0.38}, "refractive_indices_for_light_polarised": {"at θ = 1° from z and φ = 180° from x": 1.797, "along b": 1.812, "along a": 1.907}, "miller_ratio_pm_per_V": 0.213}, "structure": {"cell": {"a": 5.741, "b": 15.435, "c": 6.007, "beta": 89.42}, "sites": [["Ba", "4b", 0, 0.1521, 0], ["Bi", "4b", 0.0066, 0.3138, 0.4985], ["N", "2a", 0.0237, 0, 0.5332], ["N", "2a", 0.5406, 0, 0.0296], ["O", "2a", -0.0719, 0, 0.7236], ["O", "2a", 0.7212, 0, 0.1454], ["O", "4b", 0.071, 0.0705, 0.4418], ["O", "4b", 0.2577, 0.2503, 0.7216], ["O", "4b", 0.2558, 0.2486, 0.2758], ["O", "4b", 0.4527, 0.0707, -0.0281]], "relaxed_in": "r²SCAN", "starting_structure": "a calculated one from the Materials Project"}, "ground_state": {"method": "r²SCAN", "program": "dft", "energy_above_hull_meV_per_atom": 0, "magnetic_order": "none"}, "notes_on_the_results": {"notes": ["Miller's ratio is the powder's d over the cube of the mean linear susceptibility. The run bounds its own numerical error at 0.01 pm/V in an entry of d.", "A polar vibration, at 15 cm⁻¹, is too near zero to tell whether the crystal would distort.", "The remaining notes are on the crystal's structure and ground state.", "The crystal's relaxation moved far from the starting structure.", "Without spin–orbit coupling, a wide gap in r²SCAN of an oxide of Bi is typically within about 10% of the measured edge of absorption."]}, "run_times": {"this_property": ["r²SCAN DFPT Raman tensors and χ⁽²⁾ with their ground state (16 atoms, 4×4×4 k-mesh, 5×5×5 k-mesh for the density and further k-points of its own for the field's response): 2.6 min on 16 vCPUs (Intel Xeon)."]}}